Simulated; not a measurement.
{"formula": "Cu2HgO", "space_group": "I4_1/amd", "property": "refractive index and optical absorption", "method": {"name": "r²SCAN by independent particles, moved to HSE06's gap, without excitons, local fields, phonons or spin–orbit coupling", "program": "dft", "known_error": "In our tests on 54 crystals with direct gaps over 1.2 eV, it missed the refractive index measured below the gap by 3% on average, while Abbe numbers were about a quarter too high, and absorption near the edge was often only half the measured."}, "notes": ["If p, d or f levels of Hg form a band edge, spin–orbit coupling mixes them, which can brighten a weak or forbidden transition, though not one that parity forbids, and can shrink the spread between polarisations.", "The onsets share the error of HSE06's gap. In our tests on 80 compounds of Cu or Ag, HSE06 missed the measured gap by 0.35 eV on average, and was usually too narrow.", "Coordinates of k are in the reciprocal axes of the conventional cell.", "The remaining notes are on the crystal's structure and ground state.", "r²SCAN binds monovalent Cu in oxides too weakly against divalent Cu and the metal, by about 0.1 eV for each Cu atom in our test against measurement. So it makes Cu₂O unstable against CuO and Cu, though the real one is stable.", "r²SCAN puts Cu's and Ag's filled d levels too high, so such a compound's gap is typically 0.6 to 1.1 eV too narrow, and can close."], "caution": "Some of these results are doubtful; see the notes after them.", "structure": {"origin_choice": 2, "cell": {"a": 5.207, "c": 10.319}, "sites": [["Cu", "8c", 0, 0, 0], ["Hg", "4b", 0, 0.25, 0.375], ["O", "4a", 0, 0.75, 0.125]], "relaxed_in": "r²SCAN", "starting_structure": "a calculated one from the Alexandria database"}, "values": {"refractive_index_at_long_wavelengths": 3.15, "electronic_permittivity": 9.91, "refractive_index_at_589_nm": 3.86, "refractive_index_at_589_nm_by_polarisation": {"across c": 4.13, "along c": 3.27}, "birefringence_at_long_wavelengths": 0.38, "birefringence_at_589_nm": 0.855, "abbe_number": null, "onset_of_direct_absorption_at_1_per_μm_eV": 1.64, "onset_above_band_gap_eV": 0.03, "onset_of_direct_absorption_at_10_per_μm_eV": 2.32, "direct_absorption_at_589_nm_per_μm": 9.8, "efficiency_of_an_ideal_solar_cell_0.5_μm_thick_by_direct_absorption_percent": 28.8}, "ground_state": {"method": "r²SCAN", "program": "dft", "energy_above_hull_meV_per_atom": 45, "magnetic_order": "none"}, "notes_on_the_results": {"notes": ["Every transition is moved up by 0.56 eV, which makes the least direct gap 1.60 eV, as in HSE06. That is also its band gap.", "The transition across r²SCAN's least direct gap, at a point near k = (0.41, 0, 0), is weak: its Kane energy 2|p|²/m is 0.32 eV, as a mean over polarisations (0.00 across c and 0.97 along c). The first transition at that point whose mean Kane energy is 1 eV or more lies 0.72 eV higher.", "Some polarisation reaches 1 per μm at 1.60 eV, and at 1.79 eV all of them do, a spread of 0.18 eV. By axis, it is first reached at 1.79 eV across c and 1.60 eV along c.", "Up to 9 eV, the mean ε₂, smoothed by 0.1 eV, has peaks of 23 at 3.2 eV and 3.0 at 8.0 eV.", "Light of 589 nm lies above the direct gap, so the index there is the real part of a complex one, which we haven't tested and which can change fast with the wavelength. The mean index rises by 0.4398 from 656 to 486 nm, for an Abbe number of 6.5, which doesn't count, since the crystal absorbs at or near those wavelengths.", "Sunlight (AM1.5G) offers 25.4 mA/cm² above the band gap of 1.60 eV, of which a film 500 nm thick on a mirror, with no reflection at its front, absorbs 24.0. With only the radiative loss of a perfect absorber with that gap, a film's efficiency would be 28.8%.", "Spin–orbit coupling, which is left out, narrows the least direct gap by 0.09 eV, and may move the onsets by as much."]}, "run_times": {"this_property": ["HSE06 single point with band energies, 2 runs (8 atoms, 5×5×5 k-mesh): 10 s (bands at 1 k-point) and 29 s (bands at 3 k-points) on 16 vCPUs (Intel Xeon).", "r²SCAN single point with independent-particle optics (8 atoms, 147 k-points, 93 bands, k·p interpolation between the k-points): 61 s on 4 vCPUs (Intel Xeon).", "r²SCAN single point with independent-particle optics (8 atoms, 147 k-points, 1 k-point for the optics, 12 empty bands): 18 s on 4 vCPUs (Intel Xeon).", "Together these used 16 vCPU-minutes."]}}